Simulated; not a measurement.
{"formula": "C21H16NOP", "space_group": "P-1", "property": "spin–orbit splittings at the band edges", "method": {"name": "r²SCAN with spin–orbit coupling", "program": "dft", "known_error": "In our tests on 11 semiconductors with no atom heavier than tellurium, r²SCAN's split-off energies were typically 5% under the measured ones (in Carrier and Wei, arXiv:cond-mat/0403409), while its gaps are usually too narrow, and its spin splittings have had only one test against measurement (Sakano et al., arXiv:1205.3005)."}, "notes": ["The bands, and so the gap, were made self-consistent with spin–orbit coupling, with no atom moved.", "The crystal has an inversion, which with time reversal keeps every level twofold, so no band's spins are split.", "Coordinates of k are in the reciprocal axes of the conventional cell.", "The remaining notes are on the crystal's structure and ground state.", "In a crystal of molecules, the gap in r²SCAN+rVV10 was typically 35 to 45% narrower than by G₀W₀ in our tests."], "structure": {"cell": {"a": 9.019, "b": 9.707, "c": 10.463, "alpha": 116.76, "beta": 94.25, "gamma": 95.57}, "sites": [["C", "2i", 0.0286, 0.4472, 0.2767], ["C", "2i", 0.0417, 0.5783, 0.2561], ["C", "2i", 0.0686, 0.3224, 0.7059], ["C", "2i", 0.0942, 0.5899, 0.6642], ["C", "2i", 0.1152, 0.7245, 0.6418], ["C", "2i", 0.1295, 0.8644, 0.2189], ["C", "2i", 0.1655, 0.7831, 0.0788], ["C", "2i", 0.1785, 0.223, 0.9077], ["C", "2i", 0.1896, 0.355, 0.644], ["C", "2i", 0.1851, 0.1224, 0.9701], ["C", "2i", 0.2029, 0.4879, 0.623], ["C", "2i", 0.2353, 0.7539, 0.5826], ["C", "2i", 0.2453, 0.953, 0.3319], ["C", "2i", 0.2692, 0.3685, 0.9757], ["C", "2i", 0.279, 0.1669, 0.0976], ["C", "2i", 0.3144, 0.7888, 0.053], ["C", "2i", 0.3458, 0.6491, 0.539], ["C", "2i", 0.3643, 0.4126, 0.103], ["C", "2i", 0.3693, 0.3119, 0.164], ["C", "2i", 0.3944, 0.9574, 0.3061], ["C", "2i", 0.4293, 0.8749, 0.1665], ["H", "2i", 0.0316, 0.8032, 0.6714], ["H", "2i", 0.0771, 0.7137, -0.0099], ["H", "2i", 0.1135, 0.3706, 0.2464], ["H", "2i", 0.1377, 0.604, 0.2103], ["H", "2i", 0.1163, 0.0084, 0.9191], ["H", "2i", 0.2176, 0.0176, 0.4406], ["H", "2i", 0.251, 0.8551, 0.5641], ["H", "2i", 0.2761, 0.2798, 0.6126], ["H", "2i", 0.2653, 0.4488, 0.9301], ["H", "2i", 0.282, 0.0889, 0.1455], ["H", "2i", 0.3411, 0.7261, -0.0562], ["H", "2i", 0.403, 0.4469, 0.5368], ["H", "2i", 0.4324, 0.5269, 0.1555], ["H", "2i", 0.4418, 0.3462, 0.2637], ["H", "2i", 0.4822, 0.0288, 0.3949], ["H", "2i", 0.4549, 0.1205, 0.8545], ["P", "2i", 0.0605, 0.1487, 0.7335], ["O", "2i", 0.459, 0.6703, 0.4847], ["N", "2i", 0.3215, 0.5206, 0.5616]], "relaxed_in": "r²SCAN+rVV10", "starting_structure": "a measured one from the Crystallography Open Database"}, "values": {"r²SCAN_gap_without_the_coupling_eV": 2.65, "r²SCAN_gap_with_the_coupling_eV": 2.65, "valence_top_at": "near k = (−0.5, 0.08, 0.08)", "conduction_bottom_at": "near k = (0, 0.17, 0.17)", "valence_spin_splitting_meV": 0, "valence_spin_splitting_coefficient_α_eV_Å": 0, "conduction_spin_splitting_meV": 0, "conduction_spin_splitting_coefficient_α_eV_Å": 0}, "ground_state": {"method": "r²SCAN+rVV10", "program": "dft", "energy_above_hull_meV_per_atom": 197, "magnetic_order": "none"}, "notes_on_the_results": {"notes": ["Without the coupling, neither edge is a threefold level that lies clear of the other bands, so no split-off energy is given.", "The remaining notes are on the crystal's structure and ground state.", "Its volume ends 5% smaller than in the measured structure from which it began. The calculation leaves out thermal and zero-point expansion."]}, "run_times": {"this_property": ["r²SCAN single point, 2 runs (80 atoms): 12 s (18 k-points) and 68 s (60 k-points) on 16 vCPUs.", "r²SCAN single point with band energies, 3 runs (80 atoms, 18 k-points): from 31 s (bands at 69 k-points) to 55 s (bands at 46 k-points) on 16 vCPUs, summing to 2.0 min.", "r²SCAN+SOC single point with band energies (80 atoms, 18 k-points, with a search for the band edges over many further k-points): 30 s on 16 vCPUs (AMD EPYC).", "Together these used 62 vCPU-minutes."]}}